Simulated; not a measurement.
{"formula": "Zn4(C2O4)(PO4)2·2H2O", "space_group": "P2_1/c", "property": "Bader charges", "method": {"name": "r²SCAN+rVV10, with Bader's analysis of the density", "program": "our DFT code", "known_error": "In our tests on over 100 crystals, our DFT code's and VASP's mean charges of an element differed by 0.01 e in the median, and by about 0.3 e at most, in perchlorates, where our DFT code's match a calculation with all the electrons."}, "notes": ["Sites are numbered by element in the order of the structure's list, and are given only where an element's atoms differ by 0.05 e or more.", "A Bader charge is not an oxidation state: in a salt it's usually smaller, and in an alloy it also counts how the atoms share the space.", "Our own script averages the atoms' charges, and gives any maximum of the density on a bond between two like atoms of a non-metal or metalloid to those atoms.", "The remaining notes are on the crystal's structure and ground state.", "The gap in r²SCAN+rVV10 is typically 20 to 30% too narrow, by our tests."], "structure": {"cell": {"a": 7.792, "b": 4.762, "c": 15.252, "beta": 114.76}, "sites": [["Zn", "4e", 0.0732, 0.0201, 0.368], ["Zn", "4e", 0.3944, 0.5259, 0.3047], ["H", "4e", 0.133, 0.7406, 0.526], ["H", "4e", 0.2883, 0.5243, 0.0396], ["C", "4e", 0.4337, 0.1252, 0.9931], ["P", "4e", 0.1911, 0.5255, 0.6945], ["O", "4e", 0.0366, 0.6398, 0.6003], ["O", "4e", 0.1573, 0.6597, 0.7789], ["O", "4e", 0.1887, 0.2026, 0.6951], ["O", "4e", 0.2068, 0.6668, 0.9946], ["O", "4e", 0.3371, 0.2043, 0.9077], ["O", "4e", 0.3865, 0.644, 0.71], ["O", "4e", 0.4331, 0.2333, 0.0679]], "relaxed_in": "r²SCAN+rVV10", "starting_structure": "a measured one from the Crystallography Open Database"}, "values": {"mean_charges_e": {"Zn": 1.43, "H": 0.65, "C": 1.76, "P": 3.86, "O": -1.4}, "charges_of_unlike_sites_e": {"O1": -1.5, "O2": -1.51, "O3": -1.51, "O4": -1.26, "O5": -1.25, "O6": -1.51, "O7": -1.25}, "mean_basin_volumes_Å3": {"Zn": 9.3, "H": 1.6, "C": 4.2, "P": 2.8, "O": 14.3}}, "ground_state": {"method": "r²SCAN+rVV10", "program": "our DFT code", "energy_above_hull_meV_per_atom": 24, "magnetic_order": "none"}, "run_times": {"this_property": ["Our DFT code, r²SCAN+rVV10 single point with Bader charges (52 atoms, 80 k-points): 48 s on 16 vCPUs (AMD EPYC)."]}}